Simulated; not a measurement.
{"property": "adsorption energy", "adsorbate": "B2H6", "adsorbate_name": "diborane", "adsorbate_formula": "H6B2", "surface": "θ-TaN(0001), with a full layer of NH in the places of the next N", "series": ["Adsorption of B2H6 on NHx-ended nitrides, changing the nitride"], "definition": "The energy of the slab with one adsorbate, less those of the relaxed clean slab and the free adsorbate, so that a negative one means binding. It has no zero-point, thermal or spin–orbit term.", "method": "Plane-wave PAW DFT, with a dipole correction and Gaussian smearing of 0.2 eV, extrapolated to none. r²SCAN+rVV10 relaxed the slabs at a cutoff of 570 eV with a shifted 2×2 mesh, and their energies are single points with a shifted 3×3 mesh. rev-vdW-DF2 and vdW-DF2 each relaxed the lowest structure and its references again, with no search of its own (so a looser form may be lower in it) and with the slab scaled to its own lattice, at 510 eV (570 for vdW-DF2). The free adsorbate is in a box, at Γ with 0.01 eV of smearing. The DFT code's cutoffs are the middle of a smooth edge, and its single points have its search for lower electronic states. The slab's runs have no spin.", "slab": "The slab was cut from the bulk crystal, with 7 atomic layers, and Ta outermost on both sides. The lowest 3 are held at the bulk's places. Its cell has 48 Ta, 48 N and 12 H, and one adsorbate on one side, which is 1.12 per nm².", "search": "The learned potential PET-MAD with D3 and another learned potential proposed poses from 240 starts and 48 further moves. DFT took a few steps in 10 trials, and went on to relax 4. The search was for the whole molecule, and didn't look for its reactions, whose products may lie much lower. Starts were put in contact, so a barrier may lie between the gas and a structure here.", "known_errors": "This sort of face wasn't checked against measurements. On others r²SCAN+rVV10 mostly bound small adsorbates too strongly, with mean errors of 23% for atoms, radicals and CO on bare metals, 31% for other molecules there and 41% on bare conducting compounds. Against the RPA on its own structures, on Cu, Ru, Mo and TiN, r²SCAN+rVV10 bound molecules more strongly by 0.42 eV on average (44%, in 38 cases), and atoms and radicals by 0.45 eV (12%, in 17). rev-vdW-DF2 did so by 21% and 13%. In 70 random cases, two searches that were at least as thorough as this one differed by over 0.05 eV in five (by up to 1.2 eV, or about 50%), and in a sixth only one of them found a minimum with the molecule whole. So a lower structure is missed in a few per cent or more. In 25 cases, 1.3 to 2 times the area moved the energy by 0.02 eV on average (1%), and 0.19 at most. On ten metallic faces two more held layers moved CO's and O's energies by 0.06 eV on average (2%), and by 0.13 at most.", "notes": ["θ-TaN has the structure of WC, and isn't the usual hexagonal phase, ε. Barrier films are mostly cubic or amorphous. The full, ordered layer is an idealised ending."], "adsorption_energy_eV": {"r²SCAN+rVV10": -0.31, "rev-vdW-DF2": -0.28, "vdW-DF2": -0.28}, "agreement": "The 3 functionals agree on the sign. They span 0.03 eV, or 10% of r²SCAN+rVV10's value.", "in_r²SCAN+rVV10": {"geometry": {"about": "A bond here is a distance within 0.4 Å of the sum of two covalent radii, or 0.3 Å with H.", "binding": "No atom of it is within bonding distance of the surface, and it has no ordinary hydrogen bond.", "pair_that_comes_nearest_to_a_bond_ang": {"adsorbate B to surface H": 2.5}, "height_of_its_lowest_B_over_the_outermost_N_ang": 3.15, "its_most_changed_bonds_free_and_adsorbed_ang": {"B–H": [[1.313, 1.317], [1.313, 1.317], [1.188, 1.191], [1.313, 1.316]]}, "largest_move_in_the_slab_but_for_H_ang": {"Ta": 0.02}, "shortest_distance_to_its_periodic_images_ang": 6.61}, "parts_of_the_energy_eV": {"straining_the_slab": 0.03, "straining_the_adsorbate": 0.0, "joining_the_two_in_those_shapes": -0.34}, "rVV10's_term_within_the_whole_eV": -0.21, "bader_charges_e": {"net_on_the_adsorbate's_atoms": -0.03}, "dipole_of_the_free_adsorbate_debye": 0.0, "work_function_clean_and_covered_eV": [2.97, 3.1], "structure": {"about": "In Å, from the slab's nearest atom, with z along the outward normal.", "cell_ang": [[10.15, 0.0, 0.0], [-5.075, 8.79, 0.0], [0.0, 0.0, 32.0]], "adsorbate": ["B 0.11 1.74 2.14", "H 0.99 0.95 2.01", "H -0.78 1.56 1.18", "H 0.33 2.90 2.26", "B -1.54 1.16 2.18", "H -2.43 1.93 2.32", "H -0.66 1.36 3.14", "H -1.73 -0.01 2.07"], "nearest_atoms_of_the_slab": ["H 0.00 0.00 0.00", "H 0.00 3.15 0.00", "H -2.70 1.58 0.01", "H 2.49 1.57 0.00", "H -2.59 -1.36 0.00", "N -0.05 3.04 -1.00", "N -0.05 0.08 -1.01", "N -2.60 1.56 -1.00", "H 2.49 -1.36 0.01", "Ta -0.90 1.56 -2.22", "N 2.49 1.56 -1.01", "H -2.59 4.50 0.00", "N -2.59 -1.37 -1.01", "H 2.49 4.50 0.01", "H -5.13 3.03 0.01", "H -0.05 5.97 0.00", "H -0.05 -2.83 0.00"]}}, "as_the_other_functionals_relaxed_it": {"rev-vdW-DF2": {"lattice_longer_by_percent": 0.3, "distance_from_its_B_to_H_ang": 2.55}, "vdW-DF2": {"lattice_longer_by_percent": 2.7, "distance_from_its_H_to_H_ang": 2.17}}, "orbital_levels_from_the_vacuum_eV": {"about": "An empty level within 1.2 eV of the vacuum is left out.", "r²SCAN+rVV10": {"free_adsorbate": {"highest_filled": -8.14, "lowest_empty": -1.6}}}, "runs_below": "They are those on the slab with its adsorbate, and any that ran out of memory. The references' had like inputs, and are left out with their warnings. The first steps were stopped after six on purpose, which the DFT code can call a failure.", "run_times": ["relaxations with a learned potential, and not DFT (116 atoms): 25 s on one shared H100.", "search for poses with the learned potential PET-MAD-S 1.6.0 and D3 (116 atoms): 1,079 s on 16 vCPUs (AMD EPYC).", "r²SCAN+rVV10 first steps from several poses in the DFT code, 3 runs (116 atoms): 1,330 to 3,215 s each on 8 vCPUs (AMD EPYC, Intel Xeon).", "r²SCAN+rVV10 relaxation, 3 runs (116 atoms): 121 to 352 s each on 8 vCPUs (AMD EPYC, Intel Xeon).", "run in the DFT code that needed more memory, 2 runs: 970 to 1,282 s each on 8 vCPUs (AMD EPYC, Intel Xeon).", "r²SCAN+rVV10 single point (116 atoms): 585 s on 16 vCPUs (Intel Xeon).", "r²SCAN+rVV10 single point, 3 runs (116 atoms): 1,041 to 1,969 s each on 8 vCPUs (AMD EPYC, Intel Xeon).", "rev-vdW-DF2 relaxation (116 atoms): 446 s on 8 vCPUs (AMD EPYC).", "rev-vdW-DF2 single point (116 atoms): 338 s on 8 vCPUs (Intel Xeon).", "vdW-DF2 relaxation (116 atoms): 942 s on 8 vCPUs (AMD EPYC).", "vdW-DF2 single point (116 atoms): 286 s on 8 vCPUs (Intel Xeon)."]}